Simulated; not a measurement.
{"formula": "HfPd6In5", "space_group": "Cmmm", "property": "electric field gradients and quadrupole couplings", "method": {"name": "r²SCAN", "program": "our DFT code", "known_error": "In our tests on 74 crystals, 83 quadrupole couplings of various elements lay typically 10% from the measured ones, and within 25% four times in five, though small ones can be far off."}, "notes": ["The gradients are for atoms at rest. Vzz is the tensor's principal value of largest size. A coupling is the size of eQVzz/h, for the isotope's tabulated quadrupole moment Q (Stone, IAEA, INDC(NDS)-0833, 2021). A site's number counts its element's sites in the structure's order.", "Spin–orbit coupling is left out, which can move the gradients at and beside Hf and In. In our tests it moved some heavy elements' by next to nothing, and Bi's in Bi₂Se₃ by over half."], "caution": "Some of these results are doubtful; see the notes after them.", "values": {"sites": {"Hf": {"Vzz_1e21_V_per_m2": 4.45, "asymmetry": 0.61, "isotope": "177Hf", "quadrupole_coupling_size_MHz": 363, "highest_NQR_line_MHz": 74.7}, "Pd1": {"Vzz_1e21_V_per_m2": 2.18, "asymmetry": 0.53, "isotope": "105Pd", "quadrupole_coupling_size_MHz": 34.7, "highest_NQR_line_MHz": 9.94}, "Pd2": {"Vzz_1e21_V_per_m2": 3.61, "asymmetry": 0.46, "isotope": "105Pd", "quadrupole_coupling_size_MHz": 57.6, "highest_NQR_line_MHz": 16.6}, "In1": {"Vzz_1e21_V_per_m2": -11.1, "asymmetry": 0.43, "Vzz_axis": "along c", "isotope": "115In", "quadrupole_coupling_size_MHz": 207, "highest_NQR_line_MHz": 33.9}, "In2": {"Vzz_1e21_V_per_m2": 4.72, "asymmetry": 0.34, "Vzz_axis": "along c", "isotope": "115In", "quadrupole_coupling_size_MHz": 88.1, "highest_NQR_line_MHz": 14.5}, "In3": {"Vzz_1e21_V_per_m2": -0.91, "asymmetry": 0.62, "Vzz_axis": "along a", "isotope": "115In", "quadrupole_coupling_size_MHz": 17.0, "highest_NQR_line_MHz": 2.74}}}, "structure": {"cell": {"a": 4.633, "b": 13.815, "c": 6.577}, "sites": [["Hf", "2a", 0, 0, 0], ["Pd", "4l", 0, 0.5, 0.2384], ["Pd", "8n", 0, 0.1641, 0.2479], ["In", "2d", 0, 0, 0.5], ["In", "4i", 0, 0.3324, 0], ["In", "4j", 0, 0.3357, 0.5]], "relaxed_in": "r²SCAN", "starting_structure": "a calculated one from the Alexandria database"}, "ground_state": {"method": "r²SCAN", "program": "our DFT code", "energy_above_hull_meV_per_atom": 37, "magnetic_order": "none"}, "notes_on_the_results": {"notes": ["At In3, a coarser mesh of k-points changes the gradient by 15%.", "By Löwdin's projections, In1's p orbital along the axis of Vzz holds 0.95 electrons, and the two across it 0.71 each on average; In2's p orbital along the axis of Vzz holds 0.70 electrons, and the two across it 0.79 each on average; In3's p orbital along the axis of Vzz holds 0.72 electrons, and the two across it 0.72 each on average. These counts move charge from anions to cations, so they compare only between sites with like neighbours, and to about 0.03 electron. In our tests such counts followed large changes of a gradient, but not always those of about 10%.", "The gradient at Pd1 and Pd2 is what is left of large parts that cancel. In our repeats of gradients over 0.3 × 10²¹ V/m² that passed our other checks, our DFT code's and VASP's sizes differed by over a quarter at 3 of 36 sites of Pd and 12 of 55 of Pt.", "At Hf, Pd1 and Pd2, a coarser mesh of k-points may change the gradient by up to a quarter, or by 0.04 × 10²¹ V/m² where it is small."]}, "run_times": {"this_property": ["Our DFT code, r²SCAN single point with electric field gradients, 2 runs (12 atoms): 14 s (432 k-points) and 19 s (900 k-points) on 16 vCPUs.", "Our DFT code, r²SCAN single point (12 atoms, 432 k-points): 16 s on 16 vCPUs (AMD EPYC).", "Together these used 13 vCPU-minutes."]}}